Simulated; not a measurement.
{"formula": "Rb2Co2RhS4", "space_group": "Fmmm", "property": "magnetic ground state among collinear orders", "method": {"name": "r²SCAN", "program": "dft", "known_error": "On insulators without a U in our tests, it told rightly whether a magnet has a net moment or is an antiferromagnet in 124 of 135, missed measured ordered moments by 0.4 μB on average, and gave an order to 9 of 22 that really have none. Its competing phases and elements may have used any of our builds. Put on one zero, their energies agreed within 0.13 meV per atom in nine of ten, but about one magnetic run in fifty ended in another state."}, "notes": ["The moments are spins alone, and a site's is that within a sphere whose radius is about 0.4 of its atom's shortest bond.", "r²SCAN's large moments can open a gap in a chalcogenide or pnictide of Fe, Co or Ni that is really a metal, as FeSe is, though a real gap may also be over twice as wide."], "caution": "Some of these results are doubtful; see the notes after them.", "structure": {"cell": {"a": 5.756, "b": 10.114, "c": 14.04}, "sites": [["Rb", "8i", 0, 0, 0.3385], ["Co", "8e", 0.25, 0.25, 0], ["Rh", "4a", 0, 0, 0], ["S", "16m", 0, 0.1748, 0.1067]], "relaxed_in": "r²SCAN", "starting_structure": "a calculated one from the Open Quantum Materials Database"}, "values": {"magnetic_order": "ferromagnetic", "kind_of_order_is_decided_in_this_method": false, "net_moment_μB_per_formula_unit": 3.0, "magnetisation_T": 0.17, "site_moments_μB": {"Co": 1.17, "Rh": 0.44, "S": 0.04}, "list_of_orders": [{"order": "spins opposed in none of the Co–Co pairs at 2.88 Å, none of the Co–Rh pairs at 2.91 Å and all of the Co–Co pairs at 7.02 Å", "energy_meV_per_magnetic_atom": -0.2}, {"order": "parallel spins", "energy_meV_per_magnetic_atom": 0}, {"order": "spins opposed in half of the Co–Co pairs at 2.88 Å, 1/4 of the Co–Rh pairs at 2.91 Å and none of the Co–Co pairs at 7.02 Å", "energy_meV_per_magnetic_atom": 48}, {"order": "spins opposed in all of the Co–Co pairs at 2.88 Å, half of the Co–Rh pairs at 2.91 Å and none of the Co–Co pairs at 7.02 Å (0.3 μB on Rh)", "energy_meV_per_magnetic_atom": 81}]}, "ground_state": {"method": "r²SCAN", "program": "dft", "energy_above_hull_meV_per_atom": 8}, "notes_on_the_results": {"notes": ["By their coarse meshes of k-points, the list's energies can be several meV off.", "The magnetic order is undecided, since the lowest states are too close to rank with confidence. One of them has opposed spins and no net moment, and the values are for another.", "No state is clearly lower than this one, of those found from 12 collinear starts. The list's distances and energies, per Co or Rh atom, are from rougher runs with fewer k-points, on the structure relaxed from parallel spins. With the full k-points, and relaxed only where that promised a gain, the best other state lies 0.2 meV per Co or Rh atom lower. That is so slight that parallel spins are shown by convention. The list leaves out further states, from +54 up."]}}